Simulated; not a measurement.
{"formula": "Li3BN2", "space_group": "P2_1/c", "property": "point defect", "of": {"defect": "Ce on Li's site", "site": ["Li", "4e", 0.2503, 0.5167, 0.5012]}, "method": {"name": "HSE06 supercell at one k-point, with the atoms held where r²SCAN left them after a search in PBEsol, and corrected for its size", "program": "VASP 6.6.1, with our DFT code for the band gap and the permittivities, and pydefect 0.10.1 for the correction", "known_error": "Levels of a 4f shell weren't checked against measurement, but in r²SCAN Eu's lay 1.1 and 2.9 eV nearer the valence band, in two crystals, than an empirical model of spectra puts them."}, "notes": ["Where Ce has a partly filled d or f shell, its levels are less sure, since its structures and spins come from semilocal functionals, and a hybrid too can misplace such a shell. Spin–orbit coupling is left out, though it is strong in the f shell of Ce.", "Each charge's spin was chosen at a k-point that splits degenerate levels, and in PBEsol unless another came close there, so a higher one may be the true one. Only the nearest neighbours are listed, so longer bonds may be left out.", "The remaining notes are on the crystal's structure and ground state.", "The gap in r²SCAN is typically 20 to 30% too narrow, by our tests."], "caution": "Some of these results are doubtful; see the notes after them.", "values": {"host_band_gap_eV": 4.7, "stable_charges": [2, 1, 0, -2], "transition_levels": [{"charges": "+2/+1", "above_valence_band_eV": 3.34, "below_conduction_band_eV": 1.36}, {"charges": "+1/0", "above_valence_band_eV": 3.36, "below_conduction_band_eV": 1.34}, {"charges": "0/-2", "above_valence_band_eV": 3.95, "below_conduction_band_eV": 0.75}]}, "structure": {"cell": {"a": 5.105, "b": 7.039, "c": 6.722, "beta": 112.85}, "sites": [["Li", "4e", 0.2428, 0.2078, 0.3136], ["Li", "4e", 0.2487, 0.5126, 0.1247], ["Li", "4e", 0.2503, 0.5167, 0.5012], ["B", "4e", 0.2851, 0.6803, 0.8239], ["N", "4e", 0.0652, 0.5618, 0.7813], ["N", "4e", 0.4938, 0.2032, 0.1338]], "relaxed_in": "r²SCAN", "starting_structure": "a calculated one from the Materials Project"}, "ground_state": {"method": "r²SCAN", "program": "our DFT code", "energy_above_hull_meV_per_atom": 0, "magnetic_order": "none"}, "notes_on_the_results": {"notes": ["Charges from +3 to −3 were calculated, in a supercell of 96 atoms whose images lie 9.7 Å apart. There, at one mean-value k-point, away from Γ, VASP relaxed 34 defect structures with PBEsol, and then, with r²SCAN, the best at each charge that the defect held. A relaxation stops, often at its first step in the second functional, once it is predicted to gain under 4 meV more in the first or 8 meV in the second, and that gain is counted. One that runs out of steps may have up to 50 meV left. The size correction (after Kumagai and Oba) uses a static permittivity of 7.7 to 11.2 by axis. Of three sites it is on the one that is lowest at a charge of +3, by 0.16 and 0.51 eV in PBEsol. Its other charges were started only there, and on another site its levels may differ.", "VASP then ran HSE06 on six of the defect's structures and on the perfect cell, with the atoms held. Those are the states that were stable in r²SCAN or might become so, with any other spin that lay lowest in PBEsol but that neither of the two could hold, and the hybrid hasn't tested any other charge. The valence-band top is the perfect cell's highest level, moved by r²SCAN's step from its k-point to the true top, and the gap of 4.7 eV is HSE06's by our DFT code.", "As the Fermi level rises through the gap, the defect's charge goes from +2 to +1, then 0, then −2. (+2/+1) lies 3.34 eV above the valence-band top and 1.36 eV below the conduction-band bottom. (+1/0) lies 3.36 eV above the valence-band top and 1.34 eV below the conduction-band bottom. (0/−2) lies 3.95 eV above the valence-band top and 0.75 eV below the conduction-band bottom. It takes more than one electron at once (negative U), and there the charge −1 lies 0.13 eV higher.", "Counting from the valence-band top, the study from r²SCAN's energies, in the same gap, has (+3/+2) at 0.63 eV; (+2/+1) at 3.17 eV; (+1/0) at 3.48 eV; (0/−2) at 4.08 eV.", "At a charge of +2, with one unpaired electron and 98% of the atoms' spin on one Ce, it has 6 N at 2.36 to 2.83 Å, 2 B at 2.53 to 2.57 Å and 1 Li at 2.79 Å, where Li had 5 N at 1.97 to 3.02 Å, 2 B at 2.40 to 2.48 Å and 1 Li at 2.91 Å, and lies 0.7 Å off the site, and one Li atom has moved 0.9 Å away from the defect's site. At a charge of +1, with two unpaired electrons and 81% of the atoms' spin on one Ce, it has 6 N at 2.38 to 2.80 Å, 2 B at 2.52 Å and 2 Li at 2.74 to 2.81 Å, where Li had 4 N at 1.97 to 2.43 Å, 2 B at 2.40 to 2.48 Å and 2 Li at 2.56 to 2.91 Å, and lies 0.5 Å off the site. At a charge of 0, with one unpaired electron and 93% of the atoms' spin on one Ce, it has 5 N at 2.19 to 2.65 Å and 2 B at 2.52 to 2.55 Å, where Li had 4 N at 1.97 to 2.43 Å and 2 B at 2.40 to 2.48 Å, and lies 0.6 Å off the site. At a charge of −2, with one unpaired electron and 96% of the atoms' spin on one Ce, it has 5 N at 2.29 to 2.65 Å, 3 B at 2.60 to 2.71 Å and 2 Li at 2.63 to 2.69 Å, where Li had 4 N at 1.97 to 2.43 Å, 2 B at 2.40 to 2.48 Å and 1 Li at 2.56 Å, and lies 0.7 Å off the site, and one Li atom has moved 1.0 Å off its site.", "At a charge of +1, HSE06 leaves a force of 1.1 eV/Å, net of any in the perfect cell, on an atom, so that state might gain up to some tenths of an eV by relaxing.", "The charge +1 is stable by only 0.01 eV, which is within this method's error, so it may not be stable at all. HSE06 often makes so wide a gap too narrow, by a few tenths of an eV or, in the widest, by over 2 eV, so levels may lie further from one edge or both than is given, and one just inside the true gap may be missed."]}, "run_times": {"this_property": ["Our DFT code, r²SCAN single point (24 atoms, 48 k-points): 10 s on 4 vCPUs (Intel Xeon).", "Our DFT code, HSE06 single point with band energies (24 atoms, 24 k-points, bands at 3 k-points): 40 s on 16 vCPUs (AMD EPYC).", "Our DFT code, r²SCAN single point with band energies (24 atoms, 90 k-points, bands at 4 k-points): 18 s on 4 vCPUs (AMD EPYC).", "Our DFT code, r²SCAN DFPT Γ-point phonons, permittivity and Born charges with their ground state (24 atoms, 48 k-points, further k-points of its own for the field's response): 36 s on 16 vCPUs (AMD EPYC).", "pydefect, finite-size charge corrections, 43 runs: 2 to 3 s each on 4 vCPUs, summing to 99 s.", "Its runs, timed or not, include those on the perfect crystal, and the semilocal search for the defect's structures."]}}